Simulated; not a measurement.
{"formula": "Ag(O2)F", "space_group": "P2_1", "property": "orbital make-up of the electronic states", "method": {"name": "r²SCAN+rVV10, with Löwdin's projections of the states", "program": "our DFT code", "known_error": "In our tests on 61 crystals, our DFT code and VASP agreed within 0.05 eV on a centre and 1 point on a share nine times in ten, but another choice of orbitals often changes a share by 10 to 60% of itself, and typically moves a centre by 0.1 eV, or by 0.3 for an early metal's d and 0.7 for a metal's p."}, "notes": ["Our DFT code projects the states on free atoms' orbitals, made orthogonal by Löwdin's method, and our own script averages over energy, so counts and shares are approximate.", "A shell's centre is the mean energy of the middle 80% of its filled states, over all its element's atoms, and its marks are the means around their 10% and 90% points. Its count includes its share of the bonds, so a formally empty shell has one too.", "What a shell has below the lowest energy that is counted, as in the 2s bands of N, O and F, is left out, so its count can be short.", "Energies are from the valence-band top, and states are counted down to −12 eV. A shell may have gaps between its marks, so its centre is a mean and needn't be a level. Weight in a distant band can pull a mark far out, and the centre too.", "The shares of the highest filled and the lowest empty state are means over any states that are degenerate with them. Those within 0.3 eV can differ, since a flatter band nearby can outweigh that state.", "The rest of the states lies in shells that aren't named, such as most elements' outer s, or in no orbital, as between the atoms. Most metals' empty p shells aren't projected on, so their neighbours' counts and shares take in part of that weight.", "The remaining notes are on the crystal's structure and ground state.", "Where the moments lie on non-metals, the gap in r²SCAN+rVV10 can be far narrower than a hybrid functional's.", "r²SCAN+rVV10 can choose the wrong magnetic order, or give one to a crystal that really has none."], "caution": "The crystal's structure or ground state is in some doubt; see the notes after the results.", "values": {"filled_shells": {"Ag 4d": {"electrons_per_atom": 9.6, "centre_eV": -2.33, "lower_mark_eV": -4.4, "upper_mark_eV": -0.9}, "O 2p": {"electrons_per_atom": 3.9, "centre_eV": -5.96, "lower_mark_eV": -8.5, "upper_mark_eV": -1.2}, "F 2p": {"electrons_per_atom": 5.7, "centre_eV": -3.48, "lower_mark_eV": -4.8, "upper_mark_eV": -1.2}}, "shares_within_0.3_eV_of_the_valence_band_top_percent": {"Ag 4d": 45, "O 2p": 32, "F 2p": 21, "the rest": 2}, "shares_within_0.3_eV_of_the_conduction_band_bottom_percent": {"O 2p": 75, "Ag 4d": 16, "F 2p": 4, "the rest": 4}, "shares_of_the_highest_filled_state_percent": {"Ag 4d": 45, "O 2p": 29, "F 2p": 23, "the rest": 2}, "shares_of_the_lowest_empty_state_percent": {"O 2p": 81, "Ag 4d": 11, "F 2p": 3, "the rest": 5}}, "structure": {"cell": {"a": 4.028, "b": 5.222, "c": 5.195, "beta": 100.71}, "sites": [["Ag", "2a", 0.2474, 0, 0.3187], ["O", "2a", 0.2262, 0.2333, 0.954], ["O", "2a", 0.4451, 0.1759, 0.8228], ["F", "2a", 0.2158, 0.6883, 0.6033]], "relaxed_in": "r²SCAN+rVV10", "starting_structure": "a calculated one from the Alexandria database"}, "ground_state": {"method": "r²SCAN+rVV10", "program": "our DFT code", "energy_above_hull_meV_per_atom": 78, "magnetic_order": "antiferromagnetic", "kind_of_order_is_decided_in_this_method": false}, "notes_on_the_results": {"notes": ["The remaining notes are on the crystal's structure and ground state.", "The crystal's relaxation began in space group C222_1 with 8 atoms in the primitive cell, and didn't keep that symmetry.", "Another structure of this formula, one from OQMD in space group P2_1 too but with its atoms arranged differently, lies 10 meV per atom below the crystal.", "The magnetic order is undecided, since a start with parallel spins from this structure ends lower.", "Relaxed from the crystal's structure, a start with parallel spins ends as low or lower, so the magnetic order is in doubt."]}, "run_times": {"this_property": ["Our DFT code, r²SCAN+rVV10 single point with density of states (16 atoms, 144 k-points, 924-point k-mesh for the density of states, spin-polarised): 4.2 min on 16 vCPUs (Intel Xeon)."]}}